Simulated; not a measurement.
{"formula": "La2NiScO6", "space_group": "P2_1/c", "property": "surface energy and band edges", "of": {"face": "(1 1 1)", "termination": "4 O, with O at 0.72 Å beneath it as cut"}, "method": {"name": "r²SCAN+U (U = 2.4 eV on Ni) on a slab", "program": "dft", "known_error": "Magnets with a gap are untested, and on ten faces of other crystals ionisation energies were on average 0.8 eV too low in r²SCAN and 0.4 eV off in HSE06, and up to 1.7 and 1.1 too low. No slab in those tests had a U."}, "notes": ["The slab was started in the crystal's magnetic order, and no other was tried at the face.", "The moments are sizes, for each element's outermost atoms, however deep those lie. Each is within a sphere whose radius is about 0.4 of its atom's shortest bond, so a change in that bond at the face changes the value by that alone.", "The cut breaks 16.1 La–O (2.47 to 3.01 Å), 4.6 Ni–O (2.13 Å) and 4.6 Sc–O (2.08 Å) bonds per nm², for the two new faces together.", "In the slab's middle, the orbitals that have a U started from the crystal's own filling. Near its faces they went on from a thinner slab's, which had started from that too. The free atoms were slightly shaken. The outer ions' other fillings weren't searched, and one may lie lower.", "The slab is bare and stoichiometric. A learned potential (PET-OMat) chose its cut and starting positions, from which r²SCAN+U relaxed it, with its middle held. A reconstruction may have been missed.", "The remaining notes are on the crystal's structure and ground state.", "In our tests on oxides, the gap in r²SCAN with a U missed measured ones by 0.5 eV on average, and was about as often too wide as too narrow.", "r²SCAN+U can choose the wrong magnetic order, or give one to a crystal that really has none."], "caution": "Some of these results are doubtful; see the notes after them.", "structure": {"cell": {"a": 5.514, "b": 5.485, "c": 9.755, "beta": 123.05}, "sites": [["La", "4e", 0.2382, 0.0279, 0.7465], ["Ni", "2a", 0, 0, 0], ["Sc", "2d", 0.5, 0, 0.5], ["O", "4e", 0.1654, 0.2297, 0.4575], ["O", "4e", 0.2211, 0.7109, 0.4549], ["O", "4e", 0.3354, 0.0136, 0.2533]], "relaxed_in": "r²SCAN+U (U = 2.4 eV on Ni)", "starting_structure": "a calculated one from the Alexandria database", "slab": {"atoms": 240, "thickness_A": 17.0, "surface_cell": {"a": 7.78, "b": 22.38, "gamma": 90.5}}}, "values": {"surface_energy_J_per_m2": 1.08, "ionisation_energy_eV": 5.99, "electron_affinity_eV": 5.09, "gap_at_face_eV": 0.9, "tensile_surface_stress_averaged_over_directions_N_per_m": 1.0, "outer_atoms_move_out_from_slab_middle_A": {"O": -0.22}, "moment_within_spheres_of_topmost_atoms_μB": {"Ni": 0.96}, "their_moment_within_spheres_in_the_crystal_μB": {"Ni": 0.98}}, "ground_state": {"method": "r²SCAN+U", "program": "dft", "energy_above_hull_meV_per_atom": 39, "magnetic_order": "antiferromagnetic"}, "notes_on_the_results": {"notes": ["Those differ slightly, which adds to the error of any difference between the runs, and can by itself fail a check.", "HSE06 wasn't run on this slab, and so gives no band edges, but it gives the crystal a gap of 2.41 eV.", "The surface stress isn't converged with thickness: a thinner slab gives 0.8 N/m."]}, "run_times": {"this_property": ["The learned potential PET-OMat, first guess at the structure, which DFT may not use (40 atoms): 11 s on 4 vCPUs (AMD EPYC).", "The learned potential PET-OMat, screening and relaxations of candidate slabs, 5 runs: from 96 s (at most 96 atoms, 1 face) to 9.9 min (at most 200 atoms, 11 faces) on 16 vCPUs (AMD EPYC), summing to 20 min.", "r²SCAN+U relaxation in a fixed cell, 8 runs (spin-polarised): from 3.4 min (80 atoms, 8 k-points, cell with vacuum, 7 steps) to 23 min (160 atoms, 3 k-points, cell with vacuum, 8 steps) on 16 vCPUs, summing to 80 min.", "r²SCAN+U relaxation in a fixed cell (240 atoms, 3 k-points, spin-polarised, cell with vacuum, 6 steps): 11 min on 32 vCPUs (Intel Xeon).", "r²SCAN+U single point, 12 runs (spin-polarised): from 65 s (80 atoms, 3 k-points, cell with vacuum) to 12 min (160 atoms, 8 k-points, cell with vacuum) on 16 vCPUs, summing to 49 min.", "r²SCAN+U single point, 2 runs (spin-polarised, cell with vacuum): 23 min (80 atoms, 100 k-points) and 33 min (240 atoms, 8 k-points) on 32 vCPUs (Intel Xeon).", "r²SCAN+U single point with band energies (240 atoms, 8 k-points, bands at 11 k-points, spin-polarised, cell with vacuum): 28 min on 32 vCPUs (Intel Xeon).", "r²SCAN+U single point with band energies, 4 runs (spin-polarised): from 36 s (40 atoms, 18 k-points, bands at 1 k-point) to 16 min (120 atoms, 12 k-points, bands at 22 k-points, cell with vacuum) on 16 vCPUs (Intel Xeon), summing to 33 min.", "r²SCAN+U single point (80 atoms, 36 k-points, spin-polarised, cell with vacuum): 2.3 h on 32 vCPUs (Intel Xeon).", "HSE06 single point with band energies (40 atoms, 18 k-points, bands at 5 k-points, spin-polarised): 1.9 min on 32 vCPUs (Intel Xeon).", "HSE06 single point, 2 runs (80 atoms, 3 k-points, spin-polarised, cell with vacuum): 2.5 to 3.2 h each on 32 vCPUs (Intel Xeon).", "Together these used 355 vCPU-hours.", "These runs were for 4 cuts of its faces together."]}}